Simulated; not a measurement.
{"formula": "Cu2GaAlSe2S2", "space_group": "C2", "property": "point defect", "of": {"defect": "Si on Al's site"}, "method": {"name": "HSE06 supercell at one k-point, with the atoms held where r²SCAN left them after a search in PBEsol, and corrected for its size", "program": "VASP 6.6.1, with our DFT code for the band gap and the permittivities, and pydefect 0.10.1 for the correction"}, "notes": ["Charges from +1 to −1 were calculated, in a supercell of 48 atoms whose images lie 10.2 Å apart. There, at one mean-value k-point, away from Γ, VASP relaxed twelve defect structures with PBEsol, and then, with r²SCAN, the best at each charge that the defect held. A relaxation stops, often at its first step in the second functional, once it is predicted to gain under 4 meV more in the first or 8 meV in the second, and that gain is counted. One that runs out of steps may have up to 50 meV left. The size correction (after Kumagai and Oba) uses a static permittivity of 9.2 to 9.9 by axis.", "Only the nearest neighbours are listed, so longer bonds may be left out.", "The remaining notes are on the crystal's structure and ground state.", "r²SCAN puts Cu's and Ag's filled d levels too high, so such a compound's gap is typically 0.6 to 1.1 eV too narrow, and can close."], "values": {"host_band_gap_eV": 2.17, "stable_charges": [1, -1], "further_charges_may_be_stable": true, "transition_levels": [{"charges": "+1/-1", "above_valence_band_eV": 2.02, "below_conduction_band_eV": 0.15}]}, "structure": {"cell": {"a": 7.705, "b": 10.788, "c": 5.462, "beta": 135.1}, "sites": [["Cu", "2a", 0, 0, 0], ["Cu", "2b", 0, 0.2795, 0.5], ["Ga", "2a", 0, 0.5131, 0], ["Al", "2b", 0, 0.7711, 0.5], ["Se", "4c", 0.2442, 0.1417, 0.9971], ["S", "4c", 0.249, 0.8897, 0.5072]], "relaxed_in": "r²SCAN", "starting_structure": "a calculated one from the Materials Project"}, "ground_state": {"method": "r²SCAN", "program": "our DFT code", "energy_above_hull_meV_per_atom": 30, "magnetic_order": "none"}, "notes_on_the_results": {"notes": ["VASP then ran HSE06 on three of the defect's structures and on the perfect cell, with the atoms held. Those are the states that were stable in r²SCAN or might become so, and the hybrid hasn't tested any other charge. The valence-band top is the perfect cell's highest level, moved by r²SCAN's step from its k-point to the true top, and the gap of 2.2 eV is HSE06's by our DFT code.", "As the Fermi level rises through the gap, the defect's charge goes from +1 to −1. (+1/−1) lies 2.02 eV above the valence-band top and 0.15 eV below the conduction-band bottom. It takes more than one electron at once, but there the charge 0 lies 0.08 eV higher, so near that a negative U isn't shown.", "Counting from the valence-band top, the study from r²SCAN's energies, in the same gap, has (+1/−1) at 2.01 eV.", "At a charge of +1, it has 2 S at 2.19 Å and 2 Se at 2.31 Å, where Al had 2 S at 2.28 Å and 2 Se at 2.39 Å. At a charge of −1, it has 1 S at 2.33 Å, 2 Se at 2.42 to 2.48 Å and 2 Cu at 2.70 to 2.76 Å, where Al had 2 S at 2.28 Å and 2 Se at 2.39 Å (of which 1 S is now 3.77 Å away), and lies 1.6 Å off the site."], "on_the_method": {"known_error": "Twenty donors' levels were 0.13 eV from measured ones on average, but the eight deeper than 0.1 eV were 0.3 off and the worst 1.2."}}, "run_times": {"this_property": ["Our DFT code, r²SCAN single point (8 atoms, 75 k-points): 11 s on 4 vCPUs (Intel Xeon 6975P-C).", "Our DFT code, HSE06 single point with band energies (8 atoms, 112 k-points, bands at 3 k-points): 2.0 min on 16 vCPUs (AMD EPYC).", "Our DFT code, r²SCAN single point with band energies (8 atoms, 128 k-points, bands at 4 k-points): 14 s on 4 vCPUs (AMD EPYC).", "Our DFT code, r²SCAN DFPT Γ-point phonons, permittivity and Born charges with their ground state (8 atoms, 128 k-points, further k-points of its own for the field's response): 93 s on 16 vCPUs (AMD EPYC).", "pydefect, finite-size charge corrections, 14 runs: 2 to 3 s each on 4 vCPUs (AMD EPYC), summing to 36 s.", "Its runs, timed or not, include those on the perfect crystal, and the semilocal search for the defect's structures."]}}